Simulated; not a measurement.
{"material": "amorphous Ti₅₈Nb₁₉Al₁₄La₉ oxide", "nominal_atomic_percent": {"Al": 4.7, "La": 3.02, "Nb": 6.38, "O": 66.44, "Ti": 19.46}, "how_its_cells_were_made": "The learned potential PET-MAD-S 1.6 cooled 6 melts of about 99 atoms (starting temperature 2800 to 3400 K) at 61 to 75 K/ps, with its pressure corrected to DFT's, to 45% of their starting temperature, and then to 300 K in a few ps. VASP, in r²SCAN+rVV10 without spin, then relaxed each glass's atoms and volume at 0 K. Springs kept the hot anions from pairing. So fast a quench leaves more disorder than a real glass has, and the composition may really crystallise or unmix.", "cell": "Number 2 of 6. One cell's values scatter about the glass's.", "atoms_in_the_cell": {"Al": 4, "La": 3, "Nb": 7, "O": 68, "Ti": 20}, "structure": {"method": "A learned potential's quench, last relaxed in r²SCAN+rVV10 by our DFT code.", "cubic_cell_side_angstrom": 10.642, "positions_angstrom": {"Al": [[10.27, 4.54, 4.88], [2.68, 0.72, 7.98], [5.76, 5.03, 6.64], [0.61, 6.54, 2.44]], "La": [[8.44, 3.87, 7.65], [3.43, 7.77, 7.55], [5.44, 0.8, 10.51]], "Nb": [[4.48, 5.53, 3.28], [4.26, 10.03, 5.05], [1.55, 5.62, 10.23], [6.82, 3.99, 0.96], [6.5, 0.8, 3.15], [2.69, 4.4, 6.27], [0.92, 3.37, 1.82]], "O": [[5.52, 3.73, 8.05], [5.23, 8.26, 0.98], [5.1, 8.51, 5.93], [6.01, 0.69, 8.15], [8.0, 3.54, 10.14], [0.1, 6.87, 0.74], [3.85, 1.89, 8.73], [10.4, 3.67, 3.14], [4.89, 1.27, 2.49], [10.6, 0.95, 4.24], [1.52, 1.12, 9.45], [1.42, 1.22, 6.82], [5.42, 7.59, 8.97], [3.12, 4.98, 4.26], [6.82, 10.27, 1.61], [3.55, 5.66, 9.61], [3.95, 0.29, 6.72], [6.3, 5.67, 0.09], [7.07, 7.39, 2.85], [2.27, 2.4, 2.58], [7.04, 5.96, 7.47], [9.77, 2.25, 8.76], [7.63, 2.25, 3.92], [6.32, 3.58, 5.77], [3.31, 0.24, 0.64], [3.88, 6.14, 1.55], [10.18, 5.18, 6.72], [7.46, 9.05, 7.77], [1.26, 3.64, 5.22], [9.35, 0.92, 1.59], [1.75, 6.42, 6.28], [9.66, 2.88, 5.71], [7.88, 7.93, 5.36], [2.08, 3.85, 7.99], [10.52, 8.86, 4.03], [3.62, 9.66, 3.06], [7.7, 8.0, 10.4], [7.56, 1.72, 6.73], [5.02, 3.21, 0.09], [5.58, 4.09, 2.71], [1.9, 7.6, 3.01], [9.29, 7.16, 8.76], [8.45, 10.42, 3.99], [9.18, 10.58, 6.49], [2.59, 8.24, 0.4], [2.18, 3.69, 10.49], [10.56, 2.67, 0.38], [2.78, 0.77, 4.42], [4.14, 5.63, 6.77], [5.57, 1.02, 5.07], [2.77, 9.74, 8.77], [0.18, 6.11, 4.08], [5.95, 5.79, 4.75], [10.53, 8.09, 6.38], [3.79, 2.94, 6.11], [7.13, 2.04, 1.24], [0.13, 4.84, 9.45], [7.95, 4.55, 2.25], [0.12, 9.43, 10.05], [8.06, 0.49, 9.73], [9.17, 8.86, 1.6], [8.51, 4.94, 4.83], [5.94, 9.64, 3.93], [2.57, 8.84, 5.44], [1.17, 10.47, 1.93], [1.45, 5.19, 1.65], [1.42, 6.99, 8.84], [4.52, 7.43, 3.59]], "Ti": [[1.23, 7.7, 4.92], [4.06, 3.62, 9.28], [7.3, 7.47, 8.54], [2.8, 0.6, 2.4], [0.06, 6.67, 7.56], [9.23, 9.1, 5.34], [10.02, 10.33, 2.66], [8.86, 1.4, 5.22], [1.38, 1.71, 5.14], [8.81, 1.87, 0.05], [5.41, 1.94, 6.74], [9.67, 8.13, 10.54], [1.92, 9.89, 10.39], [6.28, 7.77, 4.52], [4.89, 6.72, 10.53], [7.15, 8.5, 1.47], [7.78, 0.22, 7.93], [7.17, 4.18, 4.11], [3.48, 8.12, 2.07], [0.83, 2.75, 9.22]]}}, "density": {"method": "The volume that VASP's r²SCAN+rVV10 gave after the learned potential's quench.", "known_error": "It was 4% from the measured density (root mean square) in 45 oxide glasses and dense films.", "g_per_cm3": 4.44}, "thermal_conductivity": {"method": "Calculated by the harmonic theory of Allen and Feldman, in r²SCAN+rVV10 without spin, by our plane-wave PAW DFT code. That relaxed the cell's atoms again at its volume, to 0.003 eV/Å, and found its force constants by perturbation theory, at 500 eV and Γ. They were interpolated to 4×4×4 wavevectors, with the long-ranged forces of the Born charges. A mode's diffusivity sums its couplings to the others by the heat flux, and we gave that sum's delta function a Gaussian's standard deviation of 1.2 meV, which is four spacings of the lower half of the modes. The modes have Bose–Einstein statistics, and the structure is frozen at every temperature. Anharmonicity, the long free paths of sound waves, any electrons' heat and a film's interfaces are left out.", "known_error": "It usually reads low, and it failed its check on films. For about 55 bulk oxide glasses at room temperature, it gave a median 0.8 of the measured value, and 0.65 to 1.1 for eight in ten. About a quarter of those were measured as diffusivities, which we multiplied by our own heat capacities. For 19 oxide and nitride films the median was 0.8 too, but that range was 0.5 to 1.6, and it predicted the changes between one laboratory's films no better than assuming none. In–Zn and In–Ga–Zn oxides read 0.45 to 0.75, and no oxide of Hf or Zr could be checked. Other temperatures are nearly unchecked, and the cold values can be much lower still, as Si₃N₄'s was at 100 K.", "at_300_k_w_per_m_k": 1.08, "along_x_y_and_z_at_300_k_w_per_m_k": [1.1, 1.04, 1.1], "by_temperature_w_per_m_k": {"100 K": 0.479, "150 K": 0.705, "200 K": 0.872, "250 K": 0.993, "300 K": 1.08, "400 K": 1.19, "500 K": 1.26, "600 K": 1.3}}, "dielectric_response": {"method": "Perturbation theory in r²SCAN+rVV10 by our DFT code, on a shifted 2×2×2 mesh, with the ions' part from the harmonic modes at Γ. One soft mode can dominate that part in a cell.", "known_error": "These weren't themselves checked against measurements. In 356 oxide cells both constants were a median 2% above those of a method in VASP, whose static constant erred by about 25% against measured oxides. That one was 1.6 to 1.8 times too high for five of nine films with much La or Zr, and only 0.4 to 0.6 of the four highest measured constants, those of Nb₂O₅, SrTa₂O₆, LaLuO₃ and a bismuth borate.", "electronic_dielectric_constant": 5.05, "static_dielectric_constant": 27.1, "mean_born_charges_e": {"Al": 3.46, "La": 4.54, "Nb": 5.89, "O": -2.53, "Ti": 5.15}}, "run_times": ["r²SCAN+rVV10 relaxation, perturbation theory with a field and Allen–Feldman sums in our DFT code (102 atoms): 482 s on 16 vCPUs (AMD EPYC)."]}